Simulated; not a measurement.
{"formula": "Y2B4C", "space_group": "Immm", "property": "optical response and colour of a metal", "method": {"name": "r²SCAN", "program": "dft", "known_error": "In our tests on 21 metals, its reflectance near 633 nm missed the measured one by 4 percentage points in the median, but by 19 to 28 in copper, TiN and AuAl₂, and in an earlier test by 38 in VN."}, "notes": ["The spectrum is that of independent particles, without local fields or spin–orbit coupling. The free electrons' damping isn't calculated, but taken as 0.1 eV. The transitions between bands are smeared by 0.1 eV, and their lifetimes, which would smooth peaks and dips, are left out.", "A reflectance is a flat surface's at normal incidence, and the colour is that of its mirror reflection in daylight. They and ε are means over polarisations. The film is free-standing and has that mean ε, and the sunlight is AM1.5G. The sphere is far smaller than the wavelength, and a value for a range is a mean over photon energy.", "The lowest plasmon is taken as the first energy at which ε₁ rises through zero with an ε₂ under 2, or under 5 if that zero is sharp. The strongest peak of energy loss can lie far higher. Over 8 eV ε₁ often grazes zero, so the plasmon can be many eV wide, and another zero could have counted. Its energy hasn't been tested against measurement."], "values": {"unscreened_plasma_energy_of_free_electrons_eV": 4.39, "least_unscreened_plasma_energy_over_polarisations_eV": 3.72, "polarisation_of_plasmon_and_onset": "along a", "lowest_plasmon_eV": 18.0, "interband_onset_eV": null, "reflectance_percent": {"450 nm": 39, "550 nm": 36, "633 nm": 47, "650 nm": 48}, "permittivity_at_633_nm": {"ε1": -1.2, "ε2": 11}, "interband_ε2": {"0.5 eV": 17, "0.75 eV": 19, "1 eV": 22, "1.25 eV": 19, "1.5 eV": 15, "2 eV": 10, "3 eV": 8.3, "5 eV": 6.2}, "plasmonic_quality_−ε1/ε2_at_633_nm": 0.11, "colour_CIELAB": {"L*": 68, "a*": 7, "b*": 1, "C*": 7}, "sunlight_absorbed_by_an_opaque_piece_percent": 50, "daylight_through_a_10_nm_film_percent": 42, "width_of_hyperbolic_range_eV": 0.0, "absorption_of_a_small_sphere_in_water_um2_per_um3": {"400 to 700 nm": 21, "700 to 1350 nm": 7.8}, "mean_interband_ε2_from_800_to_2500_nm": 19}, "structure": {"cell": {"a": 3.282, "b": 6.583, "c": 7.549}, "sites": [["Y", "4i", 0, 0, 0.2336], ["B", "4g", 0, 0.3661, 0], ["B", "4h", 0, 0.2735, 0.5], ["C", "2b", 0, 0.5, 0.5]], "relaxed_in": "r²SCAN", "starting_structure": "a calculated one, made by putting other elements into a structure from the Materials Project or the Crystallography Open Database and relaxing it with the learned potential PET-OMat"}, "ground_state": {"method": "r²SCAN", "program": "dft", "energy_above_hull_meV_per_atom": 0, "magnetic_order": "none"}, "notes_on_the_results": {"notes": ["The free electrons' plasma energy is 4.39 eV (4.9 along a, 3.7 along b and 4.5 along c). The plasmon is given for light polarised along a, where the crystal conducts best. That polarisation's ε₁ first rises through zero at 2.14 eV, but with an ε₂ of 7.8 that is too damped to count as a plasmon. The lowest zero that is sharp, or has little loss, is the plasmon at 18.00 eV.", "Up to 8 eV, the mean ε₂ of the transitions between bands has a local peak of 22 at 1.0 eV. For light polarised along a, the ε₂ of the transitions between bands is already over 1 at 0.3 eV, the lowest energy that is looked at, so no onset is given. A clear window, in which it stays under 1 just above the plasmon, is looked for only where the plasmon lies under 5 eV.", "At 633 nm, by axis, ε is −2.3 + 8.3i along a, 0.89 + 14i along b and −2.1 + 10i along c.", "The absorption of a small sphere of it in water has no strong, clear peak between 0.5 and 5 eV, but rises to 58 μm² per μm³ by 5 eV. The sphere's plasmon needs ε₁ near −3.5 and a small ε₂.", "From 0.78 eV to 2.14 eV, ε₁ is negative for one polarisation and positive for another, and that is the widest of several such stretches. But to count as hyperbolic it has to be larger in size than ε₂ in both, and no such range is 0.05 eV wide. Within that stretch it comes nearest at 1.60 eV, where ε is −7.2 + 13i along a, 2.7 + 17i along b and 0.75 + 18i along c."]}, "run_times": {"this_property": ["r²SCAN single point with independent-particle optics (7 atoms, 800 k-points, 400-point k-mesh for the optics, 58 bands, k·p interpolation between the k-points): 36 s on 4 vCPUs (AMD EPYC)."]}}